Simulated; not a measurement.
{"material": "amorphous SiO₂/largely crystalline HfO₂ with an oxide layer of 75% Pa and 25% Nb", "family": "dipole layers between amorphous silica and largely crystalline hafnia", "design": {"dopant": "Nb", "codopant": "Pa", "share": 75}, "added_cations_1e14_per_cm2": {"Nb": 1.81, "Pa": 5.44}, "method": "Learned potentials made this structure. NEP89 quenched the two films, and PET-MAD relaxed them, and then, with every mass set to 25 u, melted the middle of the stack at 5000 K, held it at 3200 K for 4.5 ps, cooled it to 1400 K in 9 ps and then to 100 K, and relaxed it. r²SCAN at 500 eV (PAW, Γ point, dipole correction) then relaxed it for up to 12 steps, towards 0.12 eV/Å. Atoms tagged 0 stayed where the potentials put them, and those tagged 2 moved as one body. The undoped stacks' and crystalline oxides' values were calculated beforehand in the DFT code, with the same PAW files. A threshold shift is the vacuum step of a blank, which is the same stack with a layer of HfO₂, less this stack's.", "check_against_measurements": "This method missed its check: for six elements, differences between mean shifts were 0.32 V off, where 0.25 was allowed and predicting no change gives 0.44. That supports a large change's direction, and not its size. The other quantities are unchecked. No measured shift was compared for Nb. No measured shift was compared for Pa.", "limits": "There is no silicon channel, gate metal or fixed charge, and the layer was put at the interface by hand. The potentials have no explicit long-range electrostatics. PET-MAD's energies favour large dipoles more than r²SCAN's do, so it probably exaggerates differences between layers. The slab's free faces can set its gap. The melt's height is fixed by an assumed volume for each oxide, which the added thickness mostly repeats.", "note": "This is one small glass. Its step scatters from glass to glass by 0.6 to 1.2 V, depending on the layer, so only the mean of many is a prediction. A state's shares are as the DFT code divides it among the atoms, and another division would give other shares.", "zero_of_the_shifts": "The blank only adds HfO₂ to HfO₂, which should shift nothing, yet its vacuum step lies 0.26 ± 0.05 V from that of the stack with no layer, for an unknown cause. So the zero of these shifts is unsure by about that much, and those from the blank were mostly more negative than the measured ones. This layer's mean shift is negative from the blank and positive from the stack with no layer, so the calculation doesn't show which way it moves a threshold.", "threshold_shift_of_all_cells_V": {"mean": -0.155, "standard_error": 0.06, "cells": 128, "mean_from_the_stack_with_no_layer": 0.11}, "r2SCAN": {"vacuum_step_hafnia_less_silica_eV": -0.923, "slab_gap_eV": 2.542, "highest_filled_state_shares": {"Si": 0.0, "O": 0.95, "Hf": 0.04, "Nb": 0.0, "Pa": 0.0}, "lowest_empty_state_shares": {"Si": 0.0, "O": 0.08, "Hf": 0.0, "Nb": 0.01, "Pa": 0.91}, "threshold_shift_V": -0.678, "largest_force_left_eV_per_angstrom": 0.086, "dopants": {"Nb": {"effective_coordination_number": 4.11, "oxygen_bond_angstrom": 1.894, "share_of_its_oxygens_on_Si": 0.0, "share_of_its_oxygens_on_Hf": 0.38}, "Pa": {"effective_coordination_number": 5.53, "oxygen_bond_angstrom": 2.185, "share_of_its_oxygens_on_Si": 0.3, "share_of_its_oxygens_on_Hf": 0.57}}, "Si_O_Si_bridges": 43, "oxygens_on_one_Si": 10, "O_O_bonds": 0}, "structure_from_the_learned_potentials": {"cell_angstrom": [10.5, 10.5, 29.0], "elements": "Si Si Si Si O Si O O O O O O O O Si O Si O O O O Si Si O Si O Si Si O Si O Si O O Si O O Si Si O Si O O O Si O Si O O O O O O O O Si O O O Si O O O O O O Si O O O Si O O O O Hf Hf Hf O O Hf O Hf O Hf O O Hf O O Hf Hf O O Hf Hf O O Hf Hf O O O O Hf O O Hf O Hf O O Hf O O O O O O O Hf O O O O Hf Hf O O O O O Hf Hf O O O O O O O O Hf Hf Nb O Pa O O O Pa O O Pa Nb O O O Pa O Pa O Pa O O O O O O O O O", "tags": "1011010101001010100110011001000000101001000111001101111100101101010111101222222221111221111221211111112211122121212122121112112122111222121222221111111111111111111111111111", "positions_angstrom": [[5.326, 6.733, 17.148], [0.029, 0.477, 6.047], [5.598, 1.176, 10.712], [1.351, 1.092, 9.686], [0.359, 4.674, 5.408], [9.557, 2.663, 10.751], [9.82, 3.483, 7.43], [6.873, 0.426, 11.376], [0.684, 6.24, 7.618], [8.486, 5.727, 15.701], [0.181, 1.954, 5.396], [3.672, 9.9, 7.7], [9.717, 7.537, 9.938], [10.15, 7.222, 5.419], [4.794, 3.799, 9.348], [7.643, 7.976, 5.497], [10.241, 6.274, 8.979], [6.54, 6.491, 7.295], [8.519, 3.264, 5.127], [5.145, 0.145, 9.573], [2.008, 8.57, 12.723], [5.299, 6.483, 8.307], [2.772, 0.63, 7.098], [4.183, 0.161, 16.469], [8.364, 10.439, 11.092], [7.267, 3.893, 7.35], [9.726, 9.904, 8.568], [3.199, 5.162, 11.548], [4.418, 3.445, 7.799], [9.18, 8.419, 5.924], [9.658, 9.838, 5.248], [4.358, 3.107, 6.228], [4.987, 6.878, 5.216], [2.139, 1.494, 8.326], [0.295, 5.129, 11.63], [1.559, 10.446, 6.256], [4.326, 5.132, 12.702], [0.732, 6.16, 5.988], [6.57, 6.749, 5.707], [5.169, 7.991, 8.919], [3.713, 6.039, 5.879], [9.44, 8.628, 7.543], [3.912, 6.239, 7.483], [5.728, 2.624, 9.953], [4.295, 9.354, 9.13], [2.912, 6.644, 11.013], [8.556, 4.02, 8.304], [9.779, 0.637, 7.492], [4.684, 1.495, 12.001], [10.132, 6.492, 12.252], [2.232, 6.563, 5.486], [0.381, 2.364, 9.9], [5.502, 5.283, 9.379], [5.141, 6.411, 15.538], [8.44, 3.161, 9.671], [9.026, 7.462, 11.466], [7.074, 5.351, 5.056], [8.817, 5.601, 8.628], [9.773, 3.878, 11.812], [9.993, 3.36, 5.819], [0.551, 5.347, 10.038], [2.255, 1.008, 11.002], [3.708, 4.437, 5.531], [0.578, 10.142, 9.447], [3.584, 1.677, 6.14], [1.762, 4.654, 12.226], [7.146, 3.866, 5.725], [3.529, 4.019, 10.4], [3.305, 9.051, 10.382], [8.449, 10.079, 9.522], [3.209, 8.105, 11.716], [5.812, 2.971, 5.495], [0.816, 5.391, 20.236], [0.761, 6.677, 23.891], [7.764, 6.676, 23.884], [4.264, 0.058, 22.413], [6.013, 2.722, 23.514], [7.764, 0.059, 22.415], [6.013, 4.193, 22.121], [9.516, 6.721, 21.928], [9.513, 2.722, 23.52], [5.727, 8.224, 17.67], [3.011, 1.767, 16.375], [0.784, 2.73, 20.158], [1.068, 9.464, 18.546], [6.015, 6.72, 21.928], [9.514, 4.193, 22.129], [5.923, 4.766, 19.666], [7.843, 9.775, 16.349], [4.131, 5.587, 20.253], [7.828, 9.444, 18.436], [7.764, 5.307, 22.41], [7.76, 3.87, 23.941], [7.034, 0.753, 14.12], [0.764, 5.309, 22.416], [0.095, 2.376, 15.026], [2.147, 2.931, 18.026], [2.935, 8.504, 19.005], [0.531, 4.046, 18.587], [2.635, 1.857, 19.816], [1.101, 1.007, 16.057], [6.406, 2.784, 16.426], [2.51, 1.473, 21.931], [2.512, 9.446, 22.13], [9.719, 1.364, 19.836], [0.891, 0.211, 20.281], [2.709, 0.29, 14.118], [0.762, 0.06, 22.416], [6.015, 1.47, 21.93], [4.362, 9.777, 18.188], [2.51, 6.724, 21.932], [7.917, 8.24, 19.97], [4.264, 5.308, 22.412], [4.427, 2.91, 19.852], [4.265, 6.674, 23.886], [1.527, 6.323, 15.108], [9.512, 9.444, 22.124], [4.264, 3.867, 23.939], [4.261, 0.313, 20.179], [6.014, 9.442, 22.124], [5.982, 1.538, 19.86], [6.911, 3.131, 19.119], [7.693, 5.44, 20.342], [0.763, 1.427, 23.891], [9.424, 2.684, 18.351], [9.249, 6.824, 19.783], [2.513, 2.721, 23.516], [0.073, 4.016, 16.408], [7.762, 9.118, 23.941], [0.76, 9.119, 23.942], [0.57, 7.839, 19.594], [2.546, 0.488, 18.272], [2.456, 6.601, 19.535], [2.512, 7.972, 23.518], [4.264, 9.116, 23.94], [0.764, 3.87, 23.944], [9.049, 7.809, 17.745], [7.764, 1.427, 23.89], [1.099, 8.676, 16.639], [4.263, 1.425, 23.885], [2.514, 4.194, 22.127], [9.513, 1.473, 21.934], [6.014, 7.97, 23.514], [9.512, 7.971, 23.514], [6.32, 2.522, 14.609], [3.821, 6.405, 17.693], [1.088, 9.552, 14.464], [6.166, 0.187, 18.397], [2.126, 3.175, 14.984], [8.617, 2.773, 15.203], [2.869, 5.083, 16.022], [6.58, 4.204, 13.851], [9.806, 8.302, 14.668], [2.812, 2.032, 12.802], [8.091, 9.761, 14.604], [0.81, 2.065, 13.16], [7.843, 0.533, 20.246], [9.215, 1.259, 11.488], [8.175, 3.988, 16.928], [9.668, 10.35, 18.443], [10.205, 6.806, 16.322], [4.464, 2.265, 14.567], [6.038, 6.48, 13.366], [9.377, 5.369, 18.275], [1.487, 5.782, 17.821], [9.771, 0.305, 14.366], [4.033, 3.708, 16.705], [4.624, 7.885, 12.531], [7.573, 6.794, 11.737], [6.301, 5.603, 17.862], [7.056, 8.19, 14.084], [8.882, 9.09, 11.919]]}, "structure_after_r2SCAN": {"cell_angstrom": [10.5, 10.5, 29.0], "elements": "Si Si Si Si O Si O O O O O O O O Si O Si O O O O Si Si O Si O Si Si O Si O Si O O Si O O Si Si O Si O O O Si O Si O O O O O O O O Si O O O Si O O O O O O Si O O O Si O O O O Hf Hf Hf O O Hf O Hf O Hf O O Hf O O Hf Hf O O Hf Hf O O Hf Hf O O O O Hf O O Hf O Hf O O Hf O O O O O O O Hf O O O O Hf Hf O O O O O Hf Hf O O O O O O O O Hf Hf Nb O Pa O O O Pa O O Pa Nb O O O Pa O Pa O Pa O O O O O O O O O", "tags": "1011010101001010100110011001000000101001000111001101111100101101010111101222222221111221111221211111112211122121212122121112112122111222121222221111111111111111111111111111", "positions_angstrom": [[5.667, 6.611, 16.959], [0.029, 0.477, 6.047], [5.686, 1.179, 10.566], [1.354, 1.09, 9.681], [0.359, 4.674, 5.408], [9.594, 2.695, 10.754], [9.82, 3.483, 7.43], [6.902, 0.436, 11.315], [0.684, 6.24, 7.618], [8.711, 5.593, 15.544], [0.181, 1.954, 5.396], [3.672, 9.9, 7.7], [9.785, 7.579, 9.879], [10.15, 7.222, 5.419], [4.834, 3.797, 9.33], [7.643, 7.976, 5.497], [10.248, 6.274, 8.952], [6.54, 6.491, 7.295], [8.519, 3.264, 5.127], [5.296, 0.163, 9.394], [2.348, 8.502, 12.75], [5.299, 6.483, 8.307], [2.772, 0.63, 7.098], [4.496, -0.036, 16.167], [8.4, 10.465, 11.074], [7.267, 3.893, 7.35], [9.726, 9.904, 8.568], [3.276, 5.166, 11.573], [4.418, 3.445, 7.799], [9.18, 8.419, 5.924], [9.658, 9.838, 5.248], [4.358, 3.107, 6.228], [4.987, 6.878, 5.216], [2.139, 1.494, 8.326], [0.341, 5.162, 11.585], [1.559, 10.446, 6.256], [4.308, 5.068, 12.809], [0.732, 6.16, 5.988], [6.57, 6.749, 5.707], [5.228, 7.998, 8.886], [3.713, 6.039, 5.879], [9.44, 8.628, 7.543], [3.912, 6.239, 7.483], [5.834, 2.646, 9.859], [4.389, 9.374, 9.079], [3.108, 6.627, 10.94], [8.556, 4.02, 8.304], [9.779, 0.637, 7.492], [4.714, 1.464, 11.798], [10.232, 6.552, 12.196], [2.232, 6.563, 5.486], [0.416, 2.385, 9.908], [5.509, 5.288, 9.379], [5.468, 6.3, 15.343], [8.467, 3.165, 9.674], [9.118, 7.486, 11.392], [7.074, 5.351, 5.056], [8.817, 5.601, 8.628], [9.793, 3.939, 11.789], [9.993, 3.36, 5.819], [0.58, 5.357, 9.996], [2.307, 0.979, 10.949], [3.708, 4.437, 5.531], [0.571, 10.147, 9.453], [3.584, 1.677, 6.14], [1.804, 4.705, 12.169], [7.146, 3.866, 5.725], [3.614, 3.973, 10.457], [3.499, 9.088, 10.406], [8.453, 10.078, 9.514], [3.477, 8.061, 11.673], [5.812, 2.971, 5.495], [1.198, 5.293, 19.947], [1.132, 6.612, 23.605], [8.136, 6.612, 23.598], [4.635, -0.007, 22.127], [6.384, 2.658, 23.228], [8.135, -0.005, 22.129], [6.384, 4.128, 21.835], [9.887, 6.657, 21.642], [9.884, 2.657, 23.234], [6.088, 8.098, 17.44], [3.344, 1.61, 16.07], [1.139, 2.645, 19.882], [1.447, 9.376, 18.323], [6.386, 6.656, 21.642], [9.885, 4.129, 21.844], [6.264, 4.651, 19.458], [8.19, 9.687, 16.149], [4.497, 5.507, 19.977], [8.203, 9.356, 18.223], [8.135, 5.243, 22.125], [8.131, 3.805, 23.655], [7.354, 0.592, 13.916], [1.135, 5.245, 22.13], [0.344, 2.285, 14.86], [2.484, 2.857, 17.736], [3.307, 8.42, 18.745], [0.883, 3.957, 18.325], [3.004, 1.79, 19.533], [1.344, 0.892, 15.92], [6.697, 2.707, 16.183], [2.881, 1.409, 21.645], [2.884, 9.381, 21.844], [10.09, 1.281, 19.557], [1.282, 0.147, 19.997], [2.874, 0.434, 13.993], [1.133, -0.005, 22.131], [6.386, 1.405, 21.645], [4.732, 9.671, 17.919], [2.881, 6.66, 21.647], [8.267, 8.155, 19.75], [4.635, 5.244, 22.126], [4.808, 2.836, 19.568], [4.636, 6.61, 23.601], [1.808, 6.21, 14.904], [9.884, 9.38, 21.839], [4.635, 3.803, 23.653], [4.631, 0.245, 19.897], [6.385, 9.378, 21.838], [6.351, 1.442, 19.576], [7.287, 3.047, 18.816], [8.066, 5.348, 20.058], [1.134, 1.363, 23.606], [9.782, 2.588, 18.063], [9.591, 6.741, 19.514], [2.884, 2.657, 23.231], [0.317, 3.981, 16.128], [8.133, 9.054, 23.655], [1.131, 9.055, 23.656], [0.947, 7.739, 19.33], [2.937, 0.418, 17.995], [2.82, 6.514, 19.255], [2.883, 7.908, 23.232], [4.635, 9.052, 23.655], [1.135, 3.805, 23.658], [9.411, 7.723, 17.526], [8.135, 1.362, 23.604], [1.464, 8.576, 16.424], [4.634, 1.361, 23.6], [2.885, 4.13, 21.842], [9.884, 1.408, 21.648], [6.385, 7.906, 23.228], [9.884, 7.906, 23.228], [6.644, 2.388, 14.373], [4.161, 6.288, 17.467], [1.38, 9.494, 14.446], [6.525, 0.099, 18.107], [2.395, 3.063, 14.782], [8.859, 2.675, 14.97], [3.212, 4.977, 15.742], [6.793, 4.1, 13.569], [10.109, 8.198, 14.587], [2.939, 2.104, 12.644], [8.414, 9.601, 14.408], [0.924, 2.162, 12.965], [8.207, 0.449, 19.954], [9.234, 1.288, 11.476], [8.441, 3.853, 16.755], [10.042, 10.252, 18.2], [10.497, 6.601, 16.111], [4.817, 2.107, 14.342], [6.302, 6.348, 13.257], [9.724, 5.274, 18.005], [1.84, 5.675, 17.514], [10.089, 0.188, 14.165], [4.356, 3.585, 16.38], [4.918, 7.754, 12.397], [7.706, 6.731, 11.594], [6.642, 5.466, 17.633], [7.371, 7.992, 13.995], [8.922, 9.103, 11.892]]}, "run_times": ["melt and quench of 2 cells with the learned potential PET-MAD, 64 runs (172 atoms): 2,257 to 5,533 s each on 4 vCPUs (AMD EPYC, Intel Xeon).", "r²SCAN relaxation, 128 runs (172 atoms): 308 to 2,374 s each on 16 vCPUs (AMD EPYC, Intel Xeon).", "HSE06 single point, 4 runs (172 atoms): 555 to 691 s each on 16 vCPUs (AMD EPYC)."]}